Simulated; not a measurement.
{"fragment": "CCHCHCCO", "formula": "C5H2O", "face": "Rh(211)", "about": "Part of a network of reactions for the thermal atomic layer deposition of Rh on itself. The slab was cut from the crystal at rev-vdW-DF2's lattice (a = 3.811 Å), and is 8.4 Å thick, with its lowest 50% of atoms held. It has (111) terraces three atoms wide, between (100) steps. In rev-vdW-DF2's tests of this slab with Cl, CO and an adatom, a finer k-mesh than the energies' moved an energy of adsorption by up to 0.02 eV (1.3%), a wider cell (where the site was the same) by 0.006 eV (0.4%), and more held layers by 0.03 eV (1.7%), where the percentages are of those energies' mean size. The clean slab has no moment in rev-vdW-DF2, but r²SCAN+rVV10 has a magnetic state that is 2 meV an atom lower, which isn't used.", "method": "Plane-wave PAW DFT. rev-vdW-DF2 made the structures and vibrations, from starts that learned potentials proposed, and r²SCAN+rVV10, optB88-vdW and RPBE are single points on those structures. optB88-vdW is close kin to rev-vdW-DF2, so their agreement shows little, and RPBE has no dispersion, so it binds large fragments too weakly. A star marks what is adsorbed. Each fragment is alone in its cell on a clean face, where a film that grows is crowded and rough. Energies are electronic, with no zero-point energy unless they say so. The slab is Rh72, with its lowest 36 atoms held, in a cell of 1.07 nm² by 25 Å, with a dipole correction. Its k-mesh is 2×2 shifted for structures and 3×3 for energies, which are extrapolated from a Gaussian smearing of 0.2 eV. Each energy had a search for lower electronic states. rev-vdW-DF2's also tested for a magnet, and the other methods have spin only where it found one. Free molecules and solids were relaxed in rev-vdW-DF2 too, in cells and meshes of their own, and each method has one cutoff for them and the slab. Atoms count as bonded within 1.22 times the sum of their covalent radii plus 0.1 Å, and hollows of different stacking aren't told apart. Wavenumbers are with the slab held still, so by the reduced mass the stretch of a bond to one of its atoms is too low, by up to about half where that atom is much the lighter.", "search": "The learned potential PET-MAD relaxed 112 starts, which were made by docking it at random sites. It then tried 96 changes to the lowest. Another learned potential relaxed 144 more starts. DFT relaxed 5 of the proposed structures.", "known_errors": ["Against 9 binding energies of H, O and small molecules on Ru, Rh and Ir, derived from measurements, the mean absolute error was 0.33 eV (29% of the mean size) in rev-vdW-DF2, 0.49 (43%) in r²SCAN+rVV10, 0.33 (29%) in optB88-vdW and 0.29 (25%) in RPBE. In rev-vdW-DF2, all of them were too strong. RPBE's error is mostly that of NH₃ and two alkanes, which it binds too weakly or not at all. In rev-vdW-DF2, 7 differences between them of over 0.2 eV (0.61 on average) were 25% off, and 100% had the right sign. So rev-vdW-DF2 missed our pass mark (0.2 eV and 25%, with differences under 50% off and 85% right in sign). Trends between faces are barely tested. No measured case had a halogen, a precursor or a large ligand, or was on Mo or a compound.", "A random 75 early fragments were searched again, about three times as hard and from another seed. In rev-vdW-DF2 that found a state over 0.1 eV lower (3% of a mean formation energy) in 6 of them, by at most 0.8 eV. The larger ones among them had had about 50 to 65 starts on PET-MAD, where later ones have 112."], "formation_energy_eV": {"reaction": "5 CH4(g) + H2O(g) → CCHCHCCO* + 10 H2(g)", "rev-vdW-DF2": 5.27, "r²SCAN+rVV10": 5.84, "optB88-vdW": 5.36, "RPBE": 7.28, "range": "2.01 eV, 34% of their mean size (0.57 eV without RPBE)", "signs": "agree"}, "in_rev-vdW-DF2": {"bonded": "C to 3 Rh; C to 1 Rh (×2); C to 2 Rh (×2)", "bonds_to_the_slab_Å": {"C1–Rh(s)": [1.99, 1.99, 2.02], "C2–Rh(s)": [2.31], "C4–Rh(s)": [2.54], "C6–Rh(s)": [2.03, 2.06], "C7–Rh(s)": [2.06, 2.38]}, "own_bonds_Å": {"C1–C2": 1.46, "C2–H3": 1.1, "C2–C4": 1.44, "C4–H5": 1.1, "C4–C6": 1.45, "C6–C7": 1.48, "C7–O8": 1.22}, "bader_charge_e": -0.74, "bader_charges_e": {"C1": -0.33, "C2": -0.07, "H3": 0.07, "C4": -0.06, "H5": 0.07, "C6": -0.19, "C7": 0.78, "O8": -1.03}, "work_function_eV": {"clean": 5.15, "with_it": 5.19}, "d_band_centre_of_the_bonded_atoms_when_clean_eV": -1.75, "largest_move_of_a_slab_atom_Å": 0.17, "wavenumbers_cm-1": "69 159 186 226 288 348 363 431 460 494 516 653 674 762 845 913 992 1090 1170 1292 1343 1609 3009 3038", "poses_and_their_eV_above_it_on_the_structures_mesh": [["C to 3 Rh; C to 1 Rh (×2); C to 2 Rh (×2)", 0.0], ["C to 3 Rh; C to 1 Rh (×2); C to 2 Rh (×2)", 0.07], ["C to 3 Rh; C to 1 Rh (×3); C to 2 Rh", 0.1], ["C to 4 Rh; C to 1 Rh (×2); C to 2 Rh (×2); O to 1 Rh", 0.14], ["C to 4 Rh; C to 1 Rh (×2); C to 2 Rh (×2); O to 2 Rh", 0.15]], "structure_Å": "C1 0.00 0.00 0.22; C2 -0.83 -0.68 1.20; H3 -0.30 -1.23 2.00; C4 -2.18 -0.29 1.49; H5 -2.56 -0.55 2.48; C6 -3.00 0.61 0.70; C7 -4.30 1.07 1.24; O8 -4.64 1.41 2.36; Rh(s) -0.55 -0.82 -1.50; Rh(s) -0.18 1.79 -0.62; Rh(s) 1.86 0.01 -0.58; Rh(s) -1.86 -2.43 0.09; Rh(s) -4.13 -0.97 0.01; Rh(s) -2.63 0.95 -1.26; Rh(s) -6.00 0.94 0.08"}, "run_times": ["a search for a fragment's poses with the learned potential PET-MAD (80 atoms): 698 s on 16 vCPUs (AMD EPYC).", "relaxations with a learned potential, and not DFT (80 atoms): 33 s on one shared H100.", "rev-vdW-DF2 relaxation of a slab, 6 runs (72 to 80 atoms): 34 to 194 s each on 16 vCPUs (AMD EPYC, Intel Xeon).", "rev-vdW-DF2 single point on a slab, with a search for lower electronic states, 3 runs (72 to 80 atoms): 25 to 662 s each on 16 vCPUs (AMD EPYC).", "r²SCAN+rVV10 single point on a slab, with a search for lower electronic states, 2 runs (72 to 80 atoms): 122 to 351 s each on 16 vCPUs (AMD EPYC, Intel Xeon).", "optB88-vdW single point on a slab, with a search for lower electronic states, 2 runs (72 to 80 atoms): 38 to 68 s each on 16 vCPUs (AMD EPYC).", "RPBE single point on a slab, with a search for lower electronic states, 2 runs (72 to 80 atoms): 29 to 149 s each on 16 vCPUs (AMD EPYC, Intel Xeon).", "rev-vdW-DF2 force constants of an adsorbate by finite differences in the DFT code, 2 runs (80 atoms): 459 to 769 s each on 16 vCPUs (AMD EPYC)."]}